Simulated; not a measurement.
{"formula": "Zn2CrO4", "space_group": "Imma", "property": "plasma frequency and Fermi velocity", "method": {"name": "r²SCAN+U (U = 1 eV on Cr)", "program": "The DFT code and BoltzTraP2 26.3.1", "known_error": "In our tests on 28 metals, its plasma frequencies missed the measured ones by 13% in the median and were mostly too high, most of all in the magnets Fe and FeSn, at 1.7 and 2.6 times the measured."}, "notes": ["BoltzTraP2 interpolated the bands from 621 irreducible k-points. The sums over the Fermi surface are at 300 K, without spin–orbit coupling. The plasma frequency is Drude's, unscreened. All electrons are taken to have one mean free path λ, which isn't calculated. Correlations that make electrons heavier are left out.", "These figures depend on the U, and this method can leave a real Mott insulator metallic.", "These are the figures of the magnetic order that is given, and can change much with that order.", "The remaining notes are on the crystal's structure and ground state.", "r²SCAN+U can choose the wrong magnetic order, or give one to a crystal that really has none."], "caution": "Some of these results are doubtful; see the notes after them.", "values": {"plasma_frequency_eV": 1.29, "rms_fermi_velocity_1e5_m_per_s": 2.03, "resistivity_times_mean_free_path_1e-16_ohm_m2": 62.7, "lowest_plasma_frequency_eV": 0.91, "highest_plasma_frequency_eV": 1.6, "resistivity_times_mean_free_path_along_best_axis_1e-16_ohm_m2": 44.2, "resistivity_times_mean_free_path_along_worst_axis_1e-16_ohm_m2": 103, "spin_polarisation_of_current_percent": 100}, "structure": {"cell": {"a": 5.827, "b": 5.881, "c": 8.493}, "sites": [["Zn", "4c", 0.25, 0.25, 0.25], ["Zn", "4e", 0, 0.25, 0.6356], ["Cr", "4a", 0, 0, 0], ["O", "8h", 0, 0.0121, 0.223], ["O", "8i", 0.2236, 0.25, 0.999]], "relaxed_in": "r²SCAN+U (U = 1 eV on Cr)", "starting_structure": "a calculated one from the Alexandria database"}, "ground_state": {"method": "r²SCAN+U", "program": "dft", "energy_above_hull_meV_per_atom": 64, "magnetic_order": "ferromagnetic"}, "notes_on_the_results": {"notes": ["The plasma frequency is 1.60 eV along c, 1.27 along b and 0.91 along a, with a root mean square of 1.29.", "The resistivity times λ is 44.2 × 10⁻¹⁶ Ω m² along c, 64.4 along b and 103 along a, with a harmonic mean of 62.7.", "The mean plasma frequency is 1.29 eV for the majority spin and 0.00 eV for the minority spin, which add in squares. In these sums the two spins have 0.16 and 0.00 states per eV and atom. With one relaxation time, the current's spin polarisation is 100%, in favour of the majority spin.", "In this method it has few carriers, whose number rests on a slight overlap of the bands, so these figures are only rough.", "The remaining notes are on the crystal's structure and ground state.", "The crystal comes out as a metal with its U, which suits insulators: a U favours moments, and an order of charges or orbitals that would open a gap can be missed."]}, "run_times": {"this_property": ["r²SCAN+U single point with band energies, 5 runs (14 atoms, 576 k-points, spin-polarised): from 20 s (bands at 95 k-points) to 41 s (bands at 621 k-points) on 16 vCPUs (AMD EPYC), summing to 2.7 min.", "BoltzTraP2, band interpolation and Boltzmann transport, 3 runs (14 atoms, 6 bands): from 4 s (95 irreducible k-points) to 4 s (621 irreducible k-points) on 4 vCPUs (Intel Xeon), summing to 12 s.", "Together these used 44 vCPU-minutes."]}}